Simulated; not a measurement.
{"formula": "Mg2Rh3Bi", "space_group": "P-3m1", "property": "relaxed structure and formation energy", "method": {"name": "r²SCAN", "program": "dft", "known_error": "On alloys and other crystals with few anions or none in our tests, it missed measured formation enthalpies by 0.05 eV per atom and volumes by 1.5% on average. Its competing phases and elements may have used any of our builds. Put on one zero, their energies agreed within 0.13 meV per atom in nine of ten, but about one magnetic run in fifty ended in another state."}, "notes": ["A learned potential took the relaxation's first steps, and DFT finished it. No distortion of lower symmetry was looked for, except any that an order of spins or orbitals brings, so the crystal may be unstable against one.", "The hull is built from a list of measured and predicted phases of these elements, in the same method. Most of those were relaxed by a learned potential and then loosely by DFT, which in a few left the potential's cell as it was.", "In our tests the cohesive energies of 22 transition metals missed by 0.4 eV per atom on average, and a compound carries its elements' errors in proportion.", "Without spin–orbit coupling, which lowers free atoms of Tl, Pb, Bi and Po, the cohesive energy is too high.", "The states at the Fermi level are averaged over about 0.1 eV.", "A label such as Rh1 counts that element's sites, in the structure's order.", "The formation energy is relative to hcp Mg, fcc Rh and rhombohedral Bi.", "Our list of phases has no other structure of this formula, so none was compared."], "values": {"formation_energy_eV_per_atom": -0.429, "energy_above_hull_meV_per_atom": 25, "cohesive_energy_eV_per_atom": 4.1, "band_gap_eV": 0.0, "states_at_fermi_level_per_eV_per_atom": 0.39, "unenhanced_sommerfeld_coefficient_mJ_per_K2_per_mol_of_atoms": 0.93, "density_g_per_cm3": 9.8, "volume_Å3_per_atom": 16.0, "magnetic_order": "none", "formation_energy_with_spin_orbit_eV_per_atom": -0.393, "band_gap_with_spin_orbit_eV": 0.0, "states_at_fermi_level_with_spin_orbit_per_eV_per_atom": 0.4, "dimensions_of_bonding": 3, "is_polar": false, "nearest_neighbours_Å": {"Mg–Rh": 2.66, "Rh–Bi": 2.75}, "neighbours": {"Mg": "8 Rh at 2.66 to 2.84 Å, 3 Mg at 3.07 Å and 3 Bi at 3.23 Å", "Rh1": "6 Mg at 2.72 Å, 2 Bi at 2.75 Å and 6 Rh at 3.18 Å", "Rh2": "5 Mg (1 at 2.66, 3 at 2.79 and 1 at 2.84 Å), 3 Bi at 2.75 Å and 6 Rh (3 at 3.16 and 3 at 3.18 Å)", "Bi": "8 Rh at 2.75 Å and 6 Mg at 3.23 Å"}, "lowest_mixture_of_other_formulas": [{"formula": "Mg3Rh4Bi", "space_group": "Im-3m", "share_of_atoms": 0.889, "formation_energy_eV_per_atom": -0.487, "structure_is_from": "our own calculations"}, {"formula": "RhBi", "space_group": "P6_3/mmc", "share_of_atoms": 0.111, "formation_energy_eV_per_atom": -0.192, "structure_is_from": "the Materials Project"}], "energy_above_that_mixture_meV_per_atom": 25}, "structure": {"cell": {"a": 4.49, "c": 5.499}, "sites": [["Mg", "2d", "1/3", "2/3", 0.1492], ["Rh", "1a", 0, 0, 0], ["Rh", "2d", "1/3", "2/3", 0.6648], ["Bi", "1b", 0, 0, 0.5]], "relaxed_in": "r²SCAN", "before_relaxation": {"source": "a calculated one from the Alexandria database", "space_group": "P-3m1", "cell": {"a": 4.543, "c": 5.532}, "sites": [["Mg", "2d", "1/3", "2/3", 0.15], ["Rh", "1a", 0, 0, 0], ["Rh", "2d", "1/3", "2/3", 0.6656], ["Bi", "1b", 0, 0, 0.5]]}}, "notes_on_the_results": {"notes": ["The values with spin–orbit coupling rest on a further run, with no atom moved. All the others leave it out. In our tests on four compounds of Pb, formation energies lay 0.12 eV per atom below measured enthalpies on average without the coupling, and 0.03 below with it. The coupling's change in the states at the Fermi level is only rough, above all near a band's edge, since its tetrahedra aren't corrected for the bands' curvature.", "The relaxed crystal is itself among the listed phases, one from Alexandria.", "No lower state came from starting with parallel spins."]}, "run_times": {"relaxation_and_ground_state": ["The learned potential PET-MAD, first guess at the structure, which DFT may not use (6 atoms): 17 s on 4 vCPUs (AMD EPYC).", "r²SCAN single point, 5 runs (6 atoms): from 7 s (448 k-points, light settings) to 11 s (972 k-points) on 4 vCPUs (AMD EPYC), summing to 47 s.", "r²SCAN relaxation (6 atoms, 448 k-points, 5 steps): 12 s on 4 vCPUs (AMD EPYC).", "r²SCAN single point with band energies (6 atoms, 525 k-points, bands at 231 k-points): 17 s on 4 vCPUs (AMD EPYC).", "r²SCAN single point with density of states (6 atoms, 243 k-points, 1,944-point k-mesh for the density of states): 10 s on 4 vCPUs (AMD EPYC).", "r²SCAN+SOC single point with density of states (6 atoms, 243 k-points, 1,944-point k-mesh for the density of states): 13 s on 16 vCPUs (AMD EPYC).", "Together these used 10 vCPU-minutes."]}}